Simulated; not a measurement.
{"formula": "Sc4MgHf2", "space_group": "R-3m", "property": "magnetic moments under pressure", "method": {"name": "r²SCAN, from cells of slightly less and more volume with the shape and atoms relaxed, at 0 K", "program": "dft", "known_error": "In our tests of r²SCAN on three strongly magnetic metals, the net moment's fall with pressure was within 12% of the measured one in two of them, but three times too small in YFe₂, and in 29 crystals whose d ln m/d ln V was 1 or more, another meta-GGA found no magnetic order in half, and typically differed by a factor of two in the rest."}, "notes": ["The values leave out spin–orbit coupling.", "The remaining notes are on the crystal's structure and ground state.", "r²SCAN can give a metal moments that are too large, or that the real one lacks, and can choose the wrong order."], "caution": "The crystal's structure or ground state is in some doubt; see the notes after the results.", "values": {"log_moment_slope_with_log_volume": 0.32, "hydrostatic_bulk_modulus_GPa": 65.2}, "structure": {"cell": {"a": 3.242, "c": 54.966}, "sites": [["Sc", "6c", 0, 0, 0.0971], ["Sc", "6c", 0, 0, 0.382], ["Mg", "3a", 0, 0, 0], ["Hf", "6c", 0, 0, 0.1888]], "relaxed_in": "r²SCAN", "starting_structure": "a calculated one from the Alexandria database"}, "ground_state": {"method": "r²SCAN", "program": "dft", "energy_above_hull_meV_per_atom": 43, "magnetic_order": "antiferromagnetic", "kind_of_order_is_decided_in_this_method": false}, "notes_on_the_results": {"notes": ["With 2% less and more volume (steps of 0.02 in ln V), and the shape and atoms relaxed, in the same magnetic order, the pressure changes by +1.35 and −1.26 GPa, which is a bulk modulus of 65.2 GPa. Each 1% of volume changes a by 0.33% and c by 0.35%.", "The integral of the spin density's size, which is 0.35 μB per atom, changes by −0.65% when squeezed and by +0.63% when stretched, so d ln m/d ln V is 0.32.", "The remaining notes are on the crystal's structure and ground state.", "The magnetic order is undecided, since the lowest states are too close to rank with confidence."]}, "run_times": {"this_property": ["r²SCAN relaxation in a fixed cell, 5 runs (14 atoms, 289 k-points, spin-polarised): from 29 s (1 step) to 4.0 min (4 steps) on 16 vCPUs, summing to 9.1 min."]}}